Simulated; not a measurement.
{"material": "amorphous Tb₀.₉B₀.₁O₁.₅ on 4H-SiC", "family": "amorphous insulators on GaN and silicon carbide", "design": {"channel": "4H-SiC", "host": "Tb", "guest": "B", "share": 0.1, "nitrogen": 0}, "what": "band alignment of amorphous Tb₀.₉B₀.₁O₁.₅ on 4H-SiC(0001)", "method": "The line-up is the mean of 10 stacks in r²SCAN, and the insulator's edges are the median of 6 vibrating cells in dielectric-dependent PBE0. All were quenched with the learned potential PET-MAD. The channel's edges are HSE06's, with spin–orbit coupling. The code is our DFT code, but for the channel's lattice and spin–orbit shift and the permittivity, which are VASP's. The interfaces are abrupt, with no interlayer. A stack has a gap if r²SCAN gives it over 0.3 eV at its one k-point. The others are averaged in, and the barriers are unsound if they are the majority. The optical permittivity is from r²SCAN in VASP.", "check_against_measurements": {"summary": "Barriers for holes were compared with 18 photoemission values from three groups, mostly of simple oxides on GaN. A change of insulator within one group's values was 0.63 eV off, against 1.03 eV for predicting no change, but among the metal oxides alone it was hardly better than predicting no change. Barriers for electrons failed the same check (1.6 eV off, no better than no change), and oxynitrides, the interface's own dipole and the other properties are unchecked.", "properties": {"barrier for holes": {"bar": "missed, with an error in a change of 0.63 eV, where 0.5 was allowed and predicting no change gives 1.03", "least_change_taken_as_resolved": "0.65 eV"}}, "failed": {"barrier for electrons": "an error in a change of 1.63 eV, against a bar of 0.50 and 1.60 for predicting no change"}}, "known_limit": "Against 12 measured cases on GaN and SiC, ten of this method's conduction edges were within about 0.8 eV, as often high as low. MgO's was about 3 eV too low, and that of an oxide of Al and Ti 1.5 eV too high. So a change in the barrier for electrons between insulators was no better than predicting none. Where our DFT code holds a lanthanide's 4f shell in the core, it uses pslibrary's PAW files with an added f projector. That projector was set by agreement with VASP, so a repeat in VASP isn't wholly independent.", "caveats": ["The learned potential treated Tb as Y. DFT has Tb with its 4f shell in the core, so the edges leave out any 4f levels.", "By our own rule, a cell is partly crystallised if its cations' strongest Bragg peak is over half a perfect crystal's. Glassy ones have 0.15 to 0.4 of it, and some lie between.", "The hybrid's gaps of these glasses can miss those of real films by about 2 eV either way. Silica's is 9.9 eV against a measured 8.9 (Afanas'ev and Stesmans, 2000), and MgO's barriers on GaN are 2.3 eV for holes and 0.1 for electrons, against a measured 1.2 and 2.8 (Supardan and colleagues, 2019)."], "percent_of_stacks_with_a_gap": 100.0, "channel_gap_ev": 3.137, "values": {"electron_barrier_ev": -0.098, "hole_barrier_ev": 2.704, "insulator_gap_ev": 5.743, "density_g_cm3": 7.542, "optical_permittivity": 3.738}, "standard_errors_of_sampling": {"electron_barrier_ev": 0.051, "hole_barrier_ev": 0.062, "insulator_gap_ev": 0.043, "density_g_cm3": 0.051, "optical_permittivity": 0.033}, "partly_crystallised_but_counted_with_the_rest": {"stacks": "1 of 10", "cells_of_the_glass": "0 of 6"}, "definitions": "The barrier for holes is the channel's valence edge less the insulator's, and that for electrons is the insulator's conduction edge less the channel's. By our own rule, the glass's valence edge passes over one filled level for every 20 anions, which in oxides usually puts it 0.2 to 0.7 eV under the highest, and with nitrogen can put it further. Its conduction edge passes over up to as many empty levels that are spread over fewer than ten atoms.", "run_times": ["r²SCAN and HSE06 on the channel's crystal in our DFT code (8 atoms): 8 s on 16 vCPUs (Intel Xeon).", "melt, quench and vibrations of the glass with PET-MAD, 6 runs (100 atoms): 2,449 to 4,213 s each on 4 vCPUs (AMD EPYC).", "r²SCAN relaxation of the glass in our DFT code, 6 runs (100 atoms): 281 to 670 s each on 16 vCPUs (Intel Xeon).", "levels of the glass in our DFT code, once with HSE06 and twice with dielectric-dependent PBE0, 6 runs (100 atoms): 306 to 444 s each on 16 vCPUs (Intel Xeon).", "melt and quench of the insulator on the channel with PET-MAD, 10 runs (275 atoms): 1,214 to 2,626 s each on 16 vCPUs (AMD EPYC).", "r²SCAN relaxation of the stack in our DFT code, 10 runs (371 atoms): 246 to 550 s each on 16 vCPUs (Intel Xeon)."]}